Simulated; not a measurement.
{"formula": "Zn2ICl3", "space_group": "Pmm2", "property": "Bader charges", "method": {"name": "r²SCAN+rVV10, with Bader's analysis of the density", "program": "our DFT code", "known_error": "In our tests on over 100 crystals, our DFT code's and VASP's mean charges of an element differed by 0.01 e in the median, and by about 0.3 e at most, in perchlorates, where our DFT code's match a calculation with all the electrons."}, "notes": ["Sites are numbered by element in the order of the structure's list, and are given only where an element's atoms differ by 0.05 e or more.", "A Bader charge is not an oxidation state: in a salt it's usually smaller, and in an alloy it also counts how the atoms share the space.", "Our own script averages the atoms' charges, and gives any maximum of the density on a bond between two like atoms of a non-metal or metalloid to those atoms.", "The values leave out spin–orbit coupling.", "The remaining notes are on the crystal's structure and ground state.", "The gap of a halide in r²SCAN+rVV10 is typically 25 to 35% too narrow, by our tests."], "values": {"mean_charges_e": {"Zn": 1.09, "I": -0.38, "Cl": -0.6}, "charges_of_unlike_sites_e": {"Zn1": 0.99, "Zn2": 1.19}, "mean_basin_volumes_Å3": {"Zn": 13.3, "I": 41.7, "Cl": 30.1}}, "structure": {"cell": {"a": 3.79, "b": 3.9, "c": 10.717}, "sites": [["Zn", "1a", 0, 0, 0], ["Zn", "1d", 0.5, 0.5, 0.4624], ["I", "1b", 0, 0.5, 0.8429], ["Cl", "1b", 0, 0.5, 0.3438], ["Cl", "1c", 0.5, 0, 0.122], ["Cl", "1c", 0.5, 0, 0.5778]], "relaxed_in": "r²SCAN+rVV10", "starting_structure": "a calculated one from the Open Quantum Materials Database"}, "ground_state": {"method": "r²SCAN+rVV10", "program": "our DFT code", "energy_above_hull_meV_per_atom": 33, "magnetic_order": "none"}, "run_times": {"this_property": ["Our DFT code, r²SCAN+rVV10 single point with Bader charges (6 atoms, 240 k-points): 26 s on 4 vCPUs (Intel Xeon)."]}}